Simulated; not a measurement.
{"formula": "BAs", "crystal": "BAs", "space_group": "F-43m", "property": "how much a point defect lowers the lattice thermal conductivity", "of": {"defect": "C between the atoms", "charge": 1, "unpaired_electrons": 1, "masses_amu": {"C": 12.0}, "1e20_per_cm3_as_percent_of_the_atoms": 0.14}, "series": ["Defects between the atoms in BAs, at a charge of +1, as scatterers of heat", "C between the atoms in BAs, at each charge, as a scatterer of heat", "C between the atoms in different crystals, at a charge of +1, as a scatterer of heat"], "method": {"programs": "VASP 6.6.1 for the forces, phono3py 4.13 for three-phonon scattering and the Boltzmann equation, FourPhonon 1.3 for four-phonon scattering, and our own scripts for the sum over the three lowest branches, isotope scattering (by Tamura's formula), relaxations, force constants and T-matrix", "steps": ["The defect's spin and starting structure were taken from a separate search of ours in VASP, among several structures. By that search's energies in r²SCAN, set against HSE06's band edges, this is its stable charge for Fermi levels from 0 to 0.77 eV above the valence-band top, in a gap of 1.83 eV.", "It was relaxed in r²SCAN in supercells of 64 and 216 sites, and from r²SCAN's structure in HSE06 and in PBEsol in 64, each at that method's own lattice constants, in a uniform background charge, with its spin held. Since one k-point can distort a defect in the small supercell, r²SCAN relaxed it there with 4 symmetric ones, and the force that one alone then leaves was taken out of the other two methods' relaxations. Its distances and stretching constants are given for the large supercell in r²SCAN, and for the small one in the other two. ", "In each of those, force constants were calculated for the guest and its first neighbours, and for any far-moved or spin-bearing atoms and their neighbours, by moves of ±0.02 Å, with symmetry used for equivalent atoms. In r²SCAN's small supercell that was done for the nearest 17 atoms, out to about the second neighbours, and every method takes the outer ones' part from there. HSE06 and PBEsol take the change from the small supercell to the large one from r²SCAN. Further out, to about 9 Å, the change in the force constants comes from the defect's strain and the pure crystal's third-order constants.", "Each phonon's rate of scattering is the T-matrix's, which holds to all orders for one defect in an endless crystal (after Mingo and others, 2010). It's averaged over the defect's orientations, multiplied by the concentration, and added to the phonon's other rates. A rate that is given for a frequency is a weighted mean over the phonons within about 12% of it, each scaled to it as the fourth power (or within about 20% and as the square, for the pure crystal's). So near a sharp resonance it can be far from the rate at that very frequency. Mass and bonds interfere, so their separate parts don't add up to the whole. A resonance here is a frequency at which one scattering channel's phase shift rises through an odd multiple of π/2, where that channel scatters as strongly as it can. It may be sharp or very broad, and is counted only if the shift goes on by at least 0.1π before it falls back. The shifts are found with the crystal's spectrum smoothed over about 0.2% of its highest frequency, so a resonance that needs a sharper feature of that spectrum, such as a flat band's edge, isn't counted. In 200 tests on coarser grids of frequencies and wavevectors, 96% gave the same result within 3%. In the others the lowest resonance moved by up to 60%, or was found on only one grid.", "The pure crystal was relaxed in each method, at 0 K and with no thermal expansion. HSE06's was relaxed in r²SCAN with the hybrid's change in the forces and stress added, as found in a supercell of 64 atoms.", "Its harmonic force constants come from moving each atom by ±0.02 Å, in r²SCAN in a supercell of 216 atoms. HSE06's and PBEsol's are those, plus the method's own difference from r²SCAN in 64 atoms. Each supercell has one k-point, away from Γ, and a cutoff of 420 eV. The dipoles' long-range part has VASP's Born charges in PBEsol, and the electronic permittivity in r²SCAN from our DFT code.", "Its third- and fourth-order constants were fitted to the forces in small, randomly shaken supercells, in r²SCAN and in PBEsol. HSE06 has no fit of its own. It takes r²SCAN's, with the third order multiplied by 1.04, the ratio of the two methods' cubic forces in one shaken supercell.", "The conductivity is the lattice's alone, with three-phonon, four-phonon and natural isotope scattering, and is a mean over directions unless one is named. Relaxation times were summed over a mesh of 29,791 wavevectors, except in the three lowest branches, which our own script summed over 6,000 distinct ones that crowd towards Γ. There the three- and four-phonon rates are interpolated, with the three-phonon ones near Γ calculated on meshes two and four times as fine. For longer waves than were calculated, both are taken to fall as the square of the frequency. What the full solution of the Boltzmann equation adds to the relaxation times' result was taken from a mesh of 9,261 wavevectors, and the tunnelling between branches was added."], "known_error": "This method missed our pass mark against measurements at 300 K. For 11 impurities that give few free carriers, r²SCAN's added thermal resistivity is typically off by a factor of 1.6, either way, where the mark was 1.5. The worst three are off by 2.5 to 3, and the conductivity itself typically by 22%. Of 21 pairs of their samples that differ clearly, 15 are in the right order. A twelfth impurity gave no result. No interstitial is in that check. It's much worse for dopants that give free carriers. For five in Si, 3C-SiC and GaN, the measured added resistivity is typically four times r²SCAN's, and can be far more, probably because the carriers' own scattering is left out. So these values aren't those of a crystal with that many free carriers. The change in the force constants is cut off beyond the nearest atoms, in every method alike. Against r²SCAN's own forces for a frozen sound wave, on ten dopants, that put the bonds' part of the scattering off by about 10% in the middle of the acoustic band, and by a typical factor of 1.5 (2.7 at worst) at the lowest frequencies tested, either way. Against published calculations of 12 defects, r²SCAN's added resistivity is within 40% for nine. For three shallow dopants it's about two to four times smaller than theirs, which we haven't explained."}, "results": {"r²SCAN": {"mean_conductivity_at_300_K_without_free_carriers_W_per_m_K": {"pure": 1450, "1e17 per cm³": 1420, "1e18 per cm³": 1220, "1e19 per cm³": 580, "1e20 per cm³": 149, "1e21 per cm³": 43.3}, "defects_per_cm3_that_lower_it_by": {"a tenth": 6e+17, "half": 6.3e+18}, "with_1e20_defects_per_cm3": {"fall_at_300_K_percent": 90, "added_thermal_resistivity_at_300_K_m_K_per_kW": 6.0, "conductivity_at_300_K_with_part_of_the_scattering_W_per_m_K": {"the change of the bonds alone, as if the guest had no mass": 150}, "other_conductivities_W_per_m_K": {"at 200 K": {"pure": 2620, "with_defects": 191}, "at 400 K": {"pure": 882, "with_defects": 128}, "at 600 K": {"pure": 435, "with_defects": 103}, "with boundaries that limit free paths to 20 nm, at 300 K": {"pure": 24.7, "with_defects": 19.1}, "with boundaries that limit free paths to 100 nm, at 300 K": {"pure": 111, "with_defects": 50.9}, "with boundaries that limit free paths to 1000 nm, at 300 K": {"pure": 617, "with_defects": 95.5}}, "below_which_half_of_the_heat_is_carried_by_relaxation_times_at_300_K": {"frequency_THz": {"pure": 5.7}, "free_path_nm": {"pure": 870}}, "mean_scattering_rates_of_phonons_at_300_K_per_ns": {"1.5 THz": {"by_the_defects": 0.7, "by_their_bonds_alone": 0.68, "in_the_pure_crystal": 3.8}, "2 THz": {"by_the_defects": 2.9, "by_their_bonds_alone": 2.7, "in_the_pure_crystal": 7.9}, "3 THz": {"by_the_defects": 36, "by_their_bonds_alone": 30, "in_the_pure_crystal": 8.1}, "4 THz": {"by_the_defects": 93, "by_their_bonds_alone": 88, "in_the_pure_crystal": 4.7}, "6 THz": {"by_the_defects": 45, "by_their_bonds_alone": 43, "in_the_pure_crystal": 3.8}, "8 THz": {"by_the_defects": 32, "by_their_bonds_alone": 33, "in_the_pure_crystal": 9.2}}}, "lowest_resonance": "none up to 8.8 THz, below which over 90% of the pure crystal's heat is carried", "the_guest's_neighbours": [{"to": "1 B", "distance_Å": 1.43, "stretching_constant_eV_per_Å2": 33.1}, {"to": "2 As", "distance_Å": 1.89, "stretching_constant_eV_per_Å2": 13.9}], "principal_stiffnesses_against_moving_that_atom_alone_eV_per_Å2": {"C": [4.2, 26.3, 44.5]}}, "HSE06": {"mean_conductivity_at_300_K_without_free_carriers_W_per_m_K": {"pure": 1620, "1e17 per cm³": 1580, "1e18 per cm³": 1350, "1e19 per cm³": 615, "1e20 per cm³": 154, "1e21 per cm³": 43.5}, "defects_per_cm3_that_lower_it_by": {"a tenth": 5.4e+17, "half": 5.7e+18}, "with_1e20_defects_per_cm3": {"fall_at_300_K_percent": 90, "added_thermal_resistivity_at_300_K_m_K_per_kW": 5.9, "conductivity_at_300_K_with_part_of_the_scattering_W_per_m_K": {"the change of the bonds alone, as if the guest had no mass": 156}, "other_conductivities_W_per_m_K": {"at 200 K": {"pure": 2810, "with_defects": 198}, "at 400 K": {"pure": 1010, "with_defects": 133}, "at 600 K": {"pure": 505, "with_defects": 108}, "with boundaries that limit free paths to 20 nm, at 300 K": {"pure": 25.3, "with_defects": 19.5}, "with boundaries that limit free paths to 100 nm, at 300 K": {"pure": 114, "with_defects": 52.0}, "with boundaries that limit free paths to 1000 nm, at 300 K": {"pure": 657, "with_defects": 98.1}}, "below_which_half_of_the_heat_is_carried_by_relaxation_times_at_300_K": {"frequency_THz": {"pure": 5.8}, "free_path_nm": {"pure": 960}}, "mean_scattering_rates_of_phonons_at_300_K_per_ns": {"1.5 THz": {"by_the_defects": 0.74, "by_their_bonds_alone": 0.72, "in_the_pure_crystal": 3.2}, "2 THz": {"by_the_defects": 3.0, "by_their_bonds_alone": 2.9, "in_the_pure_crystal": 6.8}, "3 THz": {"by_the_defects": 39, "by_their_bonds_alone": 33, "in_the_pure_crystal": 7.6}, "4 THz": {"by_the_defects": 96, "by_their_bonds_alone": 93, "in_the_pure_crystal": 4.7}, "6 THz": {"by_the_defects": 48, "by_their_bonds_alone": 45, "in_the_pure_crystal": 3.5}, "8 THz": {"by_the_defects": 32, "by_their_bonds_alone": 32, "in_the_pure_crystal": 8.4}}}, "lowest_resonance": "none up to 8.9 THz, below which over 90% of the pure crystal's heat is carried", "the_guest's_neighbours": [{"to": "1 B", "distance_Å": 1.43, "stretching_constant_eV_per_Å2": 34.3}, {"to": "2 As", "distance_Å": 1.88, "stretching_constant_eV_per_Å2": 14.8}], "principal_stiffnesses_against_moving_that_atom_alone_eV_per_Å2": {"C": [4.0, 27.3, 45.4]}}, "PBEsol": {"mean_conductivity_at_300_K_without_free_carriers_W_per_m_K": {"pure": 1250, "1e17 per cm³": 1230, "1e18 per cm³": 1080, "1e19 per cm³": 536, "1e20 per cm³": 142, "1e21 per cm³": 38.7}, "defects_per_cm3_that_lower_it_by": {"a tenth": 6.9e+17, "half": 7.2e+18}, "with_1e20_defects_per_cm3": {"fall_at_300_K_percent": 89, "added_thermal_resistivity_at_300_K_m_K_per_kW": 6.3, "conductivity_at_300_K_with_part_of_the_scattering_W_per_m_K": {"the change of the bonds alone, as if the guest had no mass": 146}, "other_conductivities_W_per_m_K": {"at 200 K": {"pure": 2250, "with_defects": 181}, "at 400 K": {"pure": 770, "with_defects": 121}, "at 600 K": {"pure": 382, "with_defects": 96.6}, "with boundaries that limit free paths to 20 nm, at 300 K": {"pure": 24.3, "with_defects": 18.5}, "with boundaries that limit free paths to 100 nm, at 300 K": {"pure": 108, "with_defects": 48.4}, "with boundaries that limit free paths to 1000 nm, at 300 K": {"pure": 569, "with_defects": 89.8}}, "below_which_half_of_the_heat_is_carried_by_relaxation_times_at_300_K": {"frequency_THz": {"pure": 5.4}, "free_path_nm": {"pure": 840}}, "mean_scattering_rates_of_phonons_at_300_K_per_ns": {"1.5 THz": {"by_the_defects": 1.1, "by_their_bonds_alone": 1.0, "in_the_pure_crystal": 3.5}, "2 THz": {"by_the_defects": 4.6, "by_their_bonds_alone": 4.3, "in_the_pure_crystal": 7.3}, "3 THz": {"by_the_defects": 67, "by_their_bonds_alone": 57, "in_the_pure_crystal": 6.9}, "4 THz": {"by_the_defects": 97, "by_their_bonds_alone": 92, "in_the_pure_crystal": 4.9}, "6 THz": {"by_the_defects": 41, "by_their_bonds_alone": 39, "in_the_pure_crystal": 4.0}, "8 THz": {"by_the_defects": 38, "by_their_bonds_alone": 31, "in_the_pure_crystal": 11}}}, "lowest_resonance": {"frequency_THz": 3.5}, "the_guest's_neighbours": [{"to": "1 B", "distance_Å": 1.43, "stretching_constant_eV_per_Å2": 33.2}, {"to": "2 As", "distance_Å": 1.89, "stretching_constant_eV_per_Å2": 13.8}], "principal_stiffnesses_against_moving_that_atom_alone_eV_per_Å2": {"C": [3.2, 25.4, 43.1]}}}, "agreement": "At 300 K, 1e20 of these defects per cm³ lower the mean conductivity by 90% in r²SCAN, 90% in HSE06 and 89% in PBEsol. So the methods agree closely on the added resistivity, whose largest value is 1.07 times the smallest. The lowest resonance is at 3.5 THz in PBEsol, but r²SCAN and HSE06 have none in the range that was searched.", "structure": {"host": {"cell_in_Å": {"r²SCAN": {"a": 4.787}, "HSE06": {"a": 4.768}, "PBEsol": {"a": 4.778}}, "sites_in_r²SCAN": [["B", "4a", 0.0, 0.0, 0.0], ["As", "4c", 0.25, 0.25, 0.25]], "starting_structure": "a measured one from the Crystallography Open Database"}, "the_guest's_place_in_r²SCAN_as_fractions_of_the_cell": [0.335, 0.0, 0.5], "nearby_atoms_in_r²SCAN_in_Å_from_the_guest_with_x_along_a_and_y_in_the_plane_of_a_and_b": [["C", 0.0, 0.0, 0.0], ["B", 1.43, 0.0, 0.0], ["As", -0.65, -1.26, 1.26], ["As", -0.65, 1.26, -1.26], ["As", 2.21, 1.28, 1.28], ["As", 2.21, -1.28, -1.28], ["B", -1.7, 0.02, 2.45], ["B", -1.7, -2.45, -0.02], ["B", -1.7, 2.45, 0.02], ["B", -1.7, -0.02, -2.45], ["As", -2.85, 1.21, 1.21], ["As", -2.85, -1.21, -1.21], ["B", 0.79, -2.35, 2.35], ["B", 0.79, 2.35, -2.35], ["B", 0.8, 2.38, 2.38], ["B", 0.8, -2.38, -2.38]]}, "notes": {"on all the methods": ["These values are for this defect alone, spread at random, with no clusters or precipitates. The higher concentrations may be far more than the crystal can dissolve.", "A charged defect comes with free carriers or with other defects that balance its charge, and their own scattering is left out, as is any heat that carriers conduct. For a shallow dopant, the free carriers can scatter more than the dopant does.", "Scattering by the defect's spin, or by its hopping between equivalent distortions, is left out.", "Spin–orbit coupling is left out.", "In r²SCAN, the added resistivity at 1e20 per cm³ changes by 3.9% without the finest mesh of wavevectors, by relaxation times, and by 0.66% if the second neighbours' own force constants come from the strain alone.", "In the small supercell, one k-point leaves a force of up to 0.26 eV/Å in r²SCAN on the structure that was relaxed with several. So the defect feels its periodic images strongly there, and the other methods' differences from r²SCAN are less sure.", "The pure crystal's own force constants and scattering rates were calculated once beforehand, in 80 core-hours, which the runs below leave out.", "VASP prints its BRMIX warning once in a charged cell's first, rough run, since that starts from neutral atoms' density. That one is harmless."], "on r²SCAN": ["Left free, it lost some of the symmetry of r²SCAN's structure in the small supercell, but gained under 1 meV by that. The single k-point lacks that symmetry too and is the likely cause, so it was relaxed again with the symmetry held, and that is the structure used."]}, "run_times": ["r²SCAN relaxation in VASP, 3 runs (65 to 217 atoms): 370 to 1,248 s each on 32 vCPUs (AMD EPYC).", "r²SCAN relaxation in VASP (65 atoms): 207 s on 16 vCPUs (AMD EPYC).", "r²SCAN force constants in VASP (65 atoms): 1,883 s on 16 vCPUs (AMD EPYC).", "the change in the force constants, and the supercell's stability, 4 runs: 1 to 2 s each on 4 vCPUs (AMD EPYC, Intel Xeon).", "r²SCAN force constants in VASP, 4 runs (217 atoms): 1,112 to 1,422 s each on 32 vCPUs (AMD EPYC, Intel Xeon).", "the T-matrix, and the Boltzmann equation in phono3py, 3 runs: 304 to 335 s each on 16 vCPUs (AMD EPYC, Intel Xeon).", "the scattering's phase shifts, for any resonances, 3 runs: 55 to 91 s each on 16 vCPUs (AMD EPYC, Intel Xeon).", "HSE06 relaxation in VASP (65 atoms): 628 s on 16 vCPUs (Intel Xeon).", "HSE06 single point, with the orbitals' phases, in VASP (65 atoms): 228 s on 16 vCPUs (Intel Xeon).", "HSE06 force constants in VASP, 2 runs (65 atoms): 1,324 to 2,049 s each on 16 vCPUs (Intel Xeon).", "PBEsol relaxation in VASP (65 atoms): 77 s on 16 vCPUs (Intel Xeon).", "PBEsol force constants in VASP (65 atoms): 316 s on 16 vCPUs (AMD EPYC)."]}